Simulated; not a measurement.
{"formula": "LaAl3(BO3)4", "space_group": "R32", "property": "Pockels effect", "method": {"name": "r²SCAN perturbation theory for χ⁽²⁾, the Raman tensors, the Born charges and the vibrations at Γ, in a clamped cell at 0 K and at low optical frequency", "program": "The DFT code, with our own scripts for combining those by Veithen, Gonze and Ghosez's formula", "known_error": "In our tests on ten bulk crystals with gaps over 1.5 eV in r²SCAN, a main entry was typically 16% from the measured one and 0.6 to 1.3 times it, but three or four times off against films of AlN and GaN, and other entries were rougher."}, "notes": ["r is in Voigt's notation, with x along a and z along c. Symmetry gives the entries that aren't listed, and all change sign in the inverted crystal.", "Each largest value is over all polarisations of the light and directions of the field. The field's sense, which isn't given, is the one that makes r positive, and its parts' signs follow that.", "A field E changes the refractive index n by −n³rE/2.", "The remaining notes are on the crystal's structure and ground state.", "The gap in r²SCAN is typically 20 to 30% too narrow, by our tests."], "structure": {"cell": {"a": 9.366, "c": 7.357}, "sites": [["La", "3a", 0, 0, 0], ["Al", "9d", 0.5567, 0, 0], ["B", "3b", 0, 0, 0.5], ["B", "9e", 0.4402, 0, 0.5], ["O", "9e", 0.589, 0, 0.5], ["O", "9e", 0.8514, 0, 0.5], ["O", "18f", 0.0345, 0.2225, 0.195]], "relaxed_in": "r²SCAN", "starting_structure": "a calculated one from the Alexandria database"}, "values": {"largest_r_pm_per_V": 1.14, "largest_n3r_pm_per_V": 6.67, "largest_n3r_over_the_permittivity_along_the_field_pm_per_V": 0.66, "of_the_largest_r": {"light_polarised": "along a", "field": "along a", "electrons_part_pm_per_V": 0.64, "ions_part_pm_per_V": 0.5, "clamped_permittivity_along_the_field": 10.1, "vibrations_that_give_most": [{"frequency_cm-1": 405, "part_pm_per_V": 0.18, "kinetic_energy": "63% on O and 27% on Al"}, {"frequency_cm-1": 458, "part_pm_per_V": 0.09, "kinetic_energy": "59% on O and 32% on Al"}, {"frequency_cm-1": 1370, "part_pm_per_V": 0.07, "kinetic_energy": "72% on B and 27% on O"}]}, "r_pm_per_V": {"r11": -1.14, "r41": 0.03}, "electrons_parts_pm_per_V": {"r11": -0.64, "r41": 0.0}, "ions_parts_pm_per_V": {"r11": -0.5, "r41": 0.03}, "refractive_indices_for_light_polarised": {"across c": 1.802, "along c": 1.725}}, "ground_state": {"method": "r²SCAN", "program": "dft", "energy_above_hull_meV_per_atom": 0, "magnetic_order": "none"}, "notes_on_the_results": {"notes": ["The electrons' response keeps r²SCAN's own gap, which is about 5.5 eV on its k-mesh, though a mesh can miss the band edges. The cell is clamped, as above its acoustic resonances, so the part that a piezoelectric strain adds is left out.", "The product n³r is largest for about the same light and field as r.", "The ratio of n³r to the clamped permittivity along the field is largest for about the same light and field as r."]}, "run_times": {"this_property": ["r²SCAN DFPT Raman tensors and χ⁽²⁾ with their ground state (20 atoms, 3×3×3 k-mesh, further k-points of its own for the field's response): 23 s on 16 vCPUs (AMD EPYC).", "r²SCAN DFPT Γ-point phonons, permittivity and Born charges with their ground state (20 atoms, 4×4×4 k-mesh, further k-points of its own for the field's response): 26 s on 16 vCPUs (AMD EPYC).", "Together these used 13 vCPU-minutes."]}}